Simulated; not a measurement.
{"formula": "C15H15N3O2S", "space_group": "P-1", "property": "refractive index and optical absorption", "method": {"name": "r²SCAN+rVV10 by independent particles, moved to HSE06's gap, without excitons, local fields, phonons or spin–orbit coupling", "program": "dft", "known_error": "In our tests on three crystals of molecules or rare-gas atoms the refractive index was 6 to 9% too high, partly because their relaxed cells are denser than the measured ones."}, "notes": ["Local fields, which are strong in a molecule or a molecular ion, would lower the index most along its bonds, and can halve the birefringence, though they hardly changed a carbonate's.", "The onsets rest on HSE06's gap, which is too narrow in such crystals, and leave out excitons, which lower a real edge and so take back much of that error, or reverse it. In our two tests, that gap lay 0.3 and 0.4 eV above the measured edge of absorption.", "Coordinates of k are in the reciprocal axes of the conventional cell.", "The remaining notes are on the crystal's structure and ground state.", "In a crystal of molecules, the gap in r²SCAN+rVV10 was typically 35 to 45% narrower than by G₀W₀ in our tests."], "caution": "The crystal's structure or ground state is in some doubt; see the notes after the results.", "structure": {"cell": {"a": 4.762, "b": 10.806, "c": 13.865, "alpha": 75.31, "beta": 83.84, "gamma": 91.1}, "sites": [["C", "2i", 0.0484, 0.3479, 0.2833], ["C", "2i", 0.0181, 0.8333, 0.3502], ["C", "2i", 0.0751, 0.7051, 0.3606], ["C", "2i", 0.0332, 0.3162, 0.0915], ["C", "2i", 0.1122, 0.0798, 0.8212], ["C", "2i", 0.136, 0.5951, 0.878], ["C", "2i", 0.1294, 0.5802, 0.7808], ["C", "2i", 0.1273, 0.9012, 0.412], ["C", "2i", 0.2513, 0.6465, 0.4309], ["C", "2i", 0.2192, 0.2605, 0.2515], ["C", "2i", 0.2134, 0.2418, 0.1539], ["C", "2i", 0.3004, 0.8413, 0.4827], ["C", "2i", 0.3656, 0.7142, 0.4916], ["C", "2i", 0.3888, 0.1536, 0.117], ["C", "2i", 0.4433, 0.4095, 0.8096], ["H", "2i", 0.0544, 0.3615, 0.3578], ["H", "2i", 0.0249, 0.3016, 0.0172], ["H", "2i", 0.0194, 0.3482, 0.6851], ["H", "2i", 0.0801, 1.0009, 0.4035], ["H", "2i", 0.2973, 0.5468, 0.4386], ["H", "2i", 0.2342, 0.9676, 0.9507], ["H", "2i", 0.2722, 0.5398, 0.9285], ["H", "2i", 0.3068, 0.0479, 0.6952], ["H", "2i", 0.3012, 0.3514, 0.8725], ["H", "2i", 0.3919, 0.5405, 0.1637], ["H", "2i", 0.3787, 0.1498, 0.0393], ["H", "2i", 0.4603, 0.6524, 0.2339], ["H", "2i", 0.3863, 0.8932, 0.5311], ["H", "2i", 0.4995, 0.6685, 0.5474], ["H", "2i", 0.505, 0.1426, 0.2775], ["O", "2i", 0.287, 0.4976, 0.7429], ["O", "2i", 0.3931, 0.1955, 0.3145], ["N", "2i", 0.1588, 0.1018, 0.7205], ["N", "2i", 0.2723, 0.9911, 0.8736], ["N", "2i", 0.4423, 0.9179, 0.8279], ["S", "2i", 0.1255, 0.8458, 0.1167]], "relaxed_in": "r²SCAN+rVV10", "starting_structure": "a measured one from the Crystallography Open Database"}, "values": {"refractive_index_at_long_wavelengths": 1.89, "electronic_permittivity": 3.65, "refractive_index_at_589_nm": 2.0, "refractive_index_at_589_nm_by_polarisation": {"at 47° from a": 1.61, "at 10° from c": 1.95, "at 42° from b": 2.45}, "birefringence_at_long_wavelengths": 0.637, "birefringence_at_589_nm": 0.845, "abbe_number": 9.0, "onset_of_direct_absorption_at_1_per_μm_eV": 3.28, "onset_above_band_gap_eV": 0.0, "onset_of_direct_absorption_at_10_per_μm_eV": 3.32, "direct_absorption_at_589_nm_per_μm": 0, "efficiency_of_an_ideal_solar_cell_0.5_μm_thick_by_direct_absorption_percent": 2.4}, "ground_state": {"method": "r²SCAN+rVV10", "program": "dft", "energy_above_hull_meV_per_atom": 234, "magnetic_order": "none"}, "notes_on_the_results": {"notes": ["Every transition is moved up by 0.71 eV, which makes the least direct gap 3.28 eV, as in HSE06. That is also its band gap.", "The transition across r²SCAN+rVV10's least direct gap, at the zone-boundary point k = (0.5, 0.5, 0.5), is allowed: its Kane energy 2|p|²/m is 2.52 eV, as a mean over polarisations. That is summed over the 2 transitions within about 0.03 eV of the lowest. Another strong transition lies only 0.09 eV higher, and isn't counted.", "Some polarisation reaches 1 per μm at 3.28 eV, and each has done so by 3.88 eV. But they don't all reach it at once until 4.11 eV.", "Up to 10 eV, the mean ε₂, smoothed by 0.1 eV, has peaks of 6.9 at 3.5 eV, 1.0 at 4.3 eV, 3.8 at 6.0 eV and 2.2 at 6.7 eV.", "The mean indices, the absorption, its onsets and the efficiency are from n and k averaged over the three principal polarisations, whose permittivities are the eigenvalues of the complex tensor. The electronic permittivity is the mean of those eigenvalues in the static limit, and so needn't be the mean index squared.", "The remaining notes are on the crystal's structure and ground state.", "The crystal's relaxation moved far from the starting structure.", "Its volume ends 7% smaller than in the measured structure from which it began. The calculation leaves out thermal and zero-point expansion."]}, "run_times": {"this_property": ["HSE06 single point with band energies (72 atoms, 12 k-points, bands at 4 k-points): 58 s on 32 vCPUs (Intel Xeon).", "r²SCAN+rVV10 single point with independent-particle optics (72 atoms, 32 k-points, 277 bands, k·p interpolation between the k-points): 76 s on 16 vCPUs (Intel Xeon).", "r²SCAN+rVV10 single point with independent-particle optics (72 atoms, 32 k-points, 1 k-point for the optics, 100 empty bands): 58 s on 16 vCPUs (Intel Xeon).", "Together these used 67 vCPU-minutes."]}}